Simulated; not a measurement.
{"formula": "Pb0.75Mn0.25Se", "space_group": "Fm-3m", "property": "random alloy", "of": {"alloy": "Pb1-xMnxSe", "x": 0.25}, "method": {"name": "r²SCAN+rVV10 on a special quasirandom cell of 64 atoms, at 0 K and without the entropy of mixing; the gap is HSE06's without spin–orbit coupling, from that cell's highest filled level to its lowest empty one", "program": "The DFT code, and icet 4.0 for the arrangement", "known_error": "In our tests on 44 magnetic insulators of 3d metals, HSE06 missed the measured gap, mostly an edge of absorption, by 0.7 eV on average, and was usually too wide."}, "notes": ["Those differ slightly, which adds to the error of any difference between the runs, and can by itself fail a check.", "The gap is that of one small arrangement, whose outermost levels may lie on a few atoms, so it can differ in a larger cell.", "The cell's spins were started in the antiferromagnetic order that was found for MnSe. No other start was tried, so a lower state may exist, and a real alloy's spins may be disordered. The mixing energy is taken from each end member's own lowest state, which for PbSe has no moments.", "Without a U, r²SCAN's gap in a compound with moments on an open d shell can be several times too narrow, or missing.", "r²SCAN+rVV10 can choose the wrong magnetic order for an end member, or give one to a crystal that really has none.", "Spin–orbit coupling is left out, which may narrow the gap.", "The distances are means over each shared site's 6 nearest atoms.", "The formation energy is relative to fcc Pb, antiferromagnetic δ-Mn (lower in r²SCAN+rVV10 than its usual form) and trigonal Se."], "values": {"band_gap_eV": 1.0, "mixing_energy_meV_per_atom": 45.1, "interaction_parameter_eV_per_shared_site": 0.481, "formation_energy_eV_per_atom": -0.683, "net_spin_moment_μB_per_atom": 0.0, "mean_sizes_of_spin_moments_in_atomic_spheres_μB": {"Mn": 4.43}, "density_g_per_cm3": 7.69, "volume_Å3_per_atom": 26.77, "volume_above_vegards_law_percent": 1.5, "mean_nearest_neighbour_distances_Å": {"Pb–Se": 3.06, "Mn–Se": 2.83}}, "structure": {"cell": {"a": 5.983}, "sites": [[{"Pb": 0.75, "Mn": 0.25}, "4a", 0, 0, 0], ["Se", "4b", 0.5, 0.5, 0.5]], "relaxed_in": "r²SCAN+rVV10", "starting_structure": "one between the relaxed PbSe and MnSe, both begun in the structure of PbSe, which is a measured one from the Crystallography Open Database"}, "ground_state": {"method": "r²SCAN+rVV10", "program": "dft", "energy_above_hull_meV_per_atom": 52}, "notes_on_the_results": {"notes": ["Among measured and predicted phases the hull is of PbSe (Fm-3m) and MnSe (P6_3/mmc), and lies 7 meV per atom below the end members in this structure, from which the mixing energy is taken.", "The search for the arrangement kept half of the Mn atoms on the sites of each direction of spin, as a random alloy has them on average.", "The structure is the supercell's average, in PbSe's symmetry, and the atoms lie up to 0.42 Å from its sites. A learned potential took the relaxation's first steps, and DFT finished it."]}, "run_times": {"this_property": ["r²SCAN+rVV10 single point, 3 runs (2 atoms): from 3 s (6×6×6 k-mesh, spin-polarised) to 3 s (6×6×6 k-mesh) on 4 vCPUs (AMD EPYC 9R45), summing to 9 s.", "r²SCAN+rVV10 single point (64 atoms, 3×3×3 k-mesh, spin-polarised): 4.6 min on 16 vCPUs (Intel Xeon).", "r²SCAN+rVV10 relaxation (2 atoms, 7×7×7 k-mesh, 4 steps): 10 s on 4 vCPUs (AMD EPYC 7R43).", "r²SCAN+rVV10 relaxation (64 atoms, 12 k-points, spin-polarised, 7 steps): 6.2 min on 16 vCPUs (Intel Xeon).", "r²SCAN+rVV10 single point with band energies, 2 runs (2 atoms, 7×7×7 k-mesh): 3 s (bands at 73 k-points) and 3 s (bands at 3 k-points) on 4 vCPUs (Intel Xeon 6975P-C).", "r²SCAN+rVV10 single point with band energies, 2 runs (64 atoms, 3×3×3 k-mesh, spin-polarised): 7.4 min (bands at 7 k-points) and 16 min (bands at 76 k-points) on 16 vCPUs (Intel Xeon).", "r²SCAN+rVV10+SOC single point with band energies (2 atoms, 6×6×6 k-mesh, bands at 6 k-points): 4 s on 4 vCPUs (AMD EPYC 9R45).", "r²SCAN+rVV10+SOC single point with density of states (2 atoms, 13×13×13 k-mesh): 9 s on 4 vCPUs (AMD EPYC).", "The learned potential PET-OMat, first guess at the structure, which DFT may not use (2 atoms): 9 s on 4 vCPUs (Intel Xeon).", "r²SCAN+rVV10 single point, 13 runs (spin-polarised): from 5 s (2 atoms, 6×6×6 k-mesh) to 15 s (8 atoms, 432 k-points, light settings) on 4 vCPUs (AMD EPYC), summing to 1.8 min.", "r²SCAN+rVV10 relaxation, 4 runs (spin-polarised): from 8 s (2 atoms, 6×6×6 k-mesh, 6 steps) to 12 s (2 atoms, 13×13×13 k-mesh, 6 steps) on 4 vCPUs (AMD EPYC), summing to 39 s.", "r²SCAN+rVV10 relaxation (2 atoms, 17×17×17 k-mesh, spin-polarised, 2 steps): 6 s on 16 vCPUs (AMD EPYC).", "r²SCAN+rVV10 single point with band energies, 2 runs (4 atoms, 500 k-points, spin-polarised): 7 s (bands at 8 k-points) and 15 s (bands at 99 k-points) on 4 vCPUs (AMD EPYC).", "The learned potential PET-OMat, relaxations of the shaken end members, with the choice of their supercell (64 atoms): 26 s on 4 vCPUs (AMD EPYC).", "icet and the learned potential PET-OMat, search for a special quasirandom structure, and its relaxation to start DFT from, 2 runs (64 atoms): 40 to 85 s each on 4 vCPUs (AMD EPYC).", "HSE06 single point (64 atoms, 4 k-points, spin-polarised): 3.1 min on 32 vCPUs (Intel Xeon).", "PBEsol+U single point (64 atoms, 2 k-points, spin-polarised): 67 s on 4 vCPUs (Intel Xeon).", "HSE06 single point (64 atoms, 4 k-points, spin-polarised): 2.2 h on 32 vCPUs (Intel Xeon).", "Together these used 81 vCPU-hours.", "Of these, the runs added for a random alloy's supercell (methods run: r²SCAN+rVV10, a learned potential, HSE06, PBEsol+U) used 81 vCPU-hours.", "A calculation may also rest on runs that weren't added for it.", "Its runs, timed or not, include those on its pure end members."]}}